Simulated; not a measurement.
{"formula": "LiTl2AsI6", "space_group": "R3", "property": "electric field gradients and quadrupole couplings", "method": {"name": "r²SCAN+rVV10", "program": "dft", "known_error": "In our tests on 74 crystals, 83 quadrupole couplings of various elements lay typically 10% from the measured ones, and within 25% four times in five, though small ones can be far off."}, "notes": ["The gradients are for atoms at rest. Vzz is the tensor's principal value of largest size. A coupling is the size of eQVzz/h, for the isotope's tabulated quadrupole moment Q (Stone, IAEA, INDC(NDS)-0833, 2021). A site's number counts its element's sites in the structure's order.", "Spin–orbit coupling is left out, which can move the gradients at and beside Tl and I. In our tests it moved some heavy elements' by next to nothing, and Bi's in Bi₂Se₃ by over half.", "We haven't compared a gradient at Tl1 and Tl2 with measurement, so the known error doesn't cover it.", "The remaining notes are on the crystal's structure and ground state.", "Without spin–orbit coupling, the gap in r²SCAN+rVV10 of a halide of Tl or Pb is typically about 10% too narrow.", "With spin–orbit coupling a gap in r²SCAN+rVV10 is usually too narrow, so it needn't be nearer the real one than the gap without."], "caution": "The crystal's structure or ground state is in some doubt; see the notes after the results.", "structure": {"cell": {"a": 8.131, "c": 19.055}, "sites": [["Li", "3a", 0, 0, 0], ["Tl", "3a", 0, 0, 0.2317], ["Tl", "3a", 0, 0, 0.7408], ["As", "3a", 0, 0, 0.5061], ["I", "9b", 0.0948, 0.3421, 0.0897], ["I", "9b", -0.093, 0.6528, 0.9269]], "relaxed_in": "r²SCAN+rVV10", "starting_structure": "a calculated one from the Alexandria database"}, "values": {"sites": {"Li": {"Vzz_1e21_V_per_m2": 0.012, "asymmetry": 0.0, "isotope": "7Li", "quadrupole_coupling_size_MHz": 0.012, "highest_NQR_line_MHz": 0.006}, "Tl1": {"Vzz_1e21_V_per_m2": 7.49, "asymmetry": 0.0}, "Tl2": {"Vzz_1e21_V_per_m2": 6.94, "asymmetry": 0.0}, "As": {"Vzz_1e21_V_per_m2": -0.47, "asymmetry": 0.0, "isotope": "75As", "quadrupole_coupling_size_MHz": 3.56, "highest_NQR_line_MHz": 1.78}, "I1": {"Vzz_1e21_V_per_m2": 47.2, "asymmetry": 0.1, "Vzz_axis": "towards a neighbouring As", "isotope": "127I", "quadrupole_coupling_size_MHz": 784, "highest_NQR_line_MHz": 235}, "I2": {"Vzz_1e21_V_per_m2": 43.2, "asymmetry": 0.09, "Vzz_axis": "towards a neighbouring As", "isotope": "127I", "quadrupole_coupling_size_MHz": 718, "highest_NQR_line_MHz": 215}}}, "ground_state": {"method": "r²SCAN+rVV10", "program": "dft", "energy_above_hull_meV_per_atom": 54, "magnetic_order": "none"}, "notes_on_the_results": {"notes": ["By Löwdin's projections, I1's p orbital along the axis of Vzz holds 1.54 electrons, and the two across it 1.85 each on average; I2's p orbital along the axis of Vzz holds 1.57 electrons, and the two across it 1.85 each on average. These counts move charge from anions to cations, so they compare only between sites with like neighbours, and to about 0.03 electron. In our tests such counts followed large changes of a gradient, but not always those of about 10%.", "The remaining notes are on the crystal's structure and ground state.", "The crystal's relaxation moved far from the starting structure."]}, "run_times": {"this_property": ["r²SCAN+rVV10 single point with electric field gradients (10 atoms, 5×5×5 k-mesh): 19 s on 4 vCPUs (AMD EPYC).", "r²SCAN+rVV10 single point (10 atoms, 5×5×5 k-mesh): 23 s on 4 vCPUs (AMD EPYC).", "Together these used 2.8 vCPU-minutes."]}}